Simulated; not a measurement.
{"formula": "C14H19IN2", "space_group": "P-1", "property": "band gap", "method": {"name": "HSE06, without phonons or spin–orbit coupling, but for the values that name the coupling", "program": "dft", "known_error": "In our tests on crystals of molecules or rare-gas atoms, HSE06's gap was 2 to 4.6 eV narrower than our G₀W₀'s and 3.8 narrower than one measured band gap, though 0.3 above one edge of absorption."}, "notes": ["The change that spin–orbit coupling makes to the gap is from HSE06 made self-consistent with it.", "Coordinates of k are in the reciprocal axes of the conventional cell."], "structure": {"cell": {"a": 8.172, "b": 9.303, "c": 10.062, "alpha": 86.39, "beta": 84.99, "gamma": 64.24}, "sites": [["C", "2i", 0.0354, 0.1124, 0.1444], ["C", "2i", 0.038, 0.965, 0.1834], ["C", "2i", 0.1233, 0.0523, 0.8037], ["C", "2i", 0.1295, 0.7581, 0.8804], ["C", "2i", 0.1423, 0.6146, 0.4761], ["C", "2i", 0.1818, 0.7507, 0.5169], ["C", "2i", 0.1906, 0.4698, 0.1556], ["C", "2i", 0.2098, 0.131, 0.1271], ["C", "2i", 0.2434, 0.3388, 0.2568], ["C", "2i", 0.2871, 0.9233, 0.8312], ["C", "2i", 0.2905, 0.7757, 0.8692], ["C", "2i", 0.2955, 0.1085, 0.364], ["C", "2i", 0.3196, 0.4753, 0.4311], ["C", "2i", 0.3269, 0.2013, 0.4475], ["H", "2i", 0.0564, 0.8565, 0.5413], ["H", "2i", 0.0489, 0.6544, 0.3956], ["H", "2i", 0.0416, 0.5351, 0.157], ["H", "2i", 0.0768, 0.5744, 0.5602], ["H", "2i", 0.1232, 0.1669, 0.7761], ["H", "2i", 0.133, 0.6423, 0.9084], ["H", "2i", 0.1676, 0.8637, 0.1998], ["H", "2i", 0.2095, 0.2106, 0.0427], ["H", "2i", 0.2589, 0.7822, 0.4354], ["H", "2i", 0.2616, 0.7163, 0.6047], ["H", "2i", 0.2426, 0.4235, 0.0557], ["H", "2i", 0.2461, 0.5534, 0.175], ["H", "2i", 0.3085, -0.0118, 0.375], ["H", "2i", 0.3258, 0.0151, 0.1104], ["H", "2i", 0.3666, 0.1826, 0.5491], ["H", "2i", 0.3957, 0.5141, 0.3537], ["H", "2i", 0.4102, 0.9409, 0.8248], ["H", "2i", 0.4166, 0.6744, 0.8925], ["H", "2i", 0.4037, 0.4253, 0.5158], ["N", "2i", 0.2448, 0.195, 0.2463], ["N", "2i", 0.2948, 0.3431, 0.3792], ["I", "2i", 0.404, 0.3102, 0.7981]], "relaxed_in": "r²SCAN+rVV10", "starting_structure": "a measured one from the Crystallography Open Database"}, "values": {"band_gap_eV": 4.62, "gap_type": "direct", "valence_top_at": "Γ", "conduction_bottom_at": "Γ", "least_direct_gap_eV": 4.62, "band_gap_with_spin_orbit_eV": 4.38, "least_direct_gap_with_spin_orbit_eV": 4.38}, "ground_state": {"method": "r²SCAN+rVV10", "program": "dft", "energy_above_hull_meV_per_atom": 129, "band_gap_eV": 3.83, "band_gap_with_spin_orbit_eV": 3.61, "magnetic_order": "none"}, "notes_on_the_results": {"notes": ["The valence bands are as high at the zone-boundary point k = (0.5, 0.5, 0.5), to within 0.01 eV."]}, "run_times": {"this_property": ["HSE06 single point with band energies, 2 runs (72 atoms, 8 k-points): 34 s (bands at 2 k-points) and 37 s (bands at 4 k-points) on 32 vCPUs (Intel Xeon).", "HSE06+SOC single point with band energies (72 atoms, 8 k-points, bands at 2 k-points): 7.1 min on 32 vCPUs (Intel Xeon).", "Together these used 4.4 vCPU-hours."]}}